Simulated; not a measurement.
{"formula": "V3Zn4", "space_group": "P6_3/m", "property": "relaxed structure and formation energy", "method": {"name": "r²SCAN", "program": "dft", "known_error": "On magnetic metals in our tests, it missed measured formation enthalpies by 0.08 eV per atom and volumes by 2% on average. Its competing phases and elements may have used any of our builds. Put on one zero, their energies agreed within 0.13 meV per atom in nine of ten, but about one magnetic run in fifty ended in another state."}, "notes": ["A learned potential took the relaxation's first steps, and DFT finished it. No distortion of lower symmetry was looked for, except any that an order of spins or orbitals brings, so the crystal may be unstable against one.", "In our tests the cohesive energies of 22 transition metals missed by 0.4 eV per atom on average, and a compound carries its elements' errors in proportion.", "A label such as Zn1 counts that element's sites, in the structure's order.", "The formation energy is relative to bcc V and hcp Zn.", "r²SCAN's large moments on V made several metals' volumes over 5% too large in our tests."], "caution": "Some of these results are doubtful; see the notes after them.", "values": {"formation_energy_eV_per_atom": -0.019, "energy_above_hull_meV_per_atom": 108, "cohesive_energy_eV_per_atom": 2.86, "band_gap_eV": 0.0, "states_at_fermi_level_per_eV_per_atom": null, "unenhanced_sommerfeld_coefficient_mJ_per_K2_per_mol_of_atoms": null, "density_g_per_cm3": 7.03, "volume_Å3_per_atom": 13.98, "magnetic_order": "antiferromagnetic", "kind_of_order_is_decided_in_this_method": true, "net_moment_μB_per_formula_unit": 0.0, "dimensions_of_bonding": 3, "is_polar": false, "nearest_neighbours_Å": {"V–V": 2.65, "V–Zn": 2.66}, "neighbours": {"V": "4 V (2 at 2.65 and 2 at 2.78 Å) and 8 Zn at 2.66 to 2.77 Å [anticuboctahedron]", "Zn1": "9 V (6 at 2.68 and 3 at 2.77 Å) and 3 Zn at 2.69 Å [anticuboctahedron]", "Zn2": "5 V at 2.66 to 2.77 Å and 7 Zn (1 at 2.69, 4 at 2.71 and 2 at 2.72 Å) [anticuboctahedron]"}, "lowest_mixture_of_other_formulas": [{"formula": "V2Zn3", "space_group": "I4/mmm", "share_of_atoms": 0.952, "formation_energy_eV_per_atom": -0.134, "structure_is_from": "Alexandria"}, {"formula": "V", "share_of_atoms": 0.048}], "energy_above_that_mixture_meV_per_atom": 108}, "structure": {"cell": {"a": 7.161, "c": 4.406}, "sites": [["V", "6h", 0.4744, 0.1038, 0.25], ["Zn", "2c", "1/3", "2/3", 0.25], ["Zn", "6h", 0.0502, 0.81, 0.25]], "relaxed_in": "r²SCAN", "before_relaxation": {"source": "a calculated one from the Open Quantum Materials Database", "space_group": "P6_3/m", "cell": {"a": 7.065, "c": 4.46}, "sites": [["V", "6h", 0.485, 0.1138, 0.25], ["Zn", "2c", "1/3", "2/3", 0.25], ["Zn", "6h", 0.0544, 0.8099, 0.25]]}}, "notes_on_the_results": {"notes": ["The hull is built from a list of measured and predicted phases of these elements, in the same method. Most of those were relaxed by a learned potential and then loosely by DFT, which in a few left the potential's cell as it was. Where a further search of such a phase's structure and magnetic order ended lower and lowers the hull, that result counts.", "Another structure of this formula, one from OQMD in space group P2_1/m, lies 16 meV per atom below the crystal. That structure has a formation energy of −0.035 eV per atom and 13.9 Å³ per atom, and is listed with 14 atoms in its primitive cell. On its own mesh of k-points, that structure's gap is zero in r²SCAN.", "Only some starts reach its moments, and DFT often gives such a metal moments that the real one lacks, so this one's may not be real.", "A non-collinear magnetic order, of which none was calculated, is likely to be lower.", "In its magnetic order, a distortion strains the crystal by up to 0.8% and shifts atoms by up to 0.05 Å, which is averaged out in the structure that is given.", "No value is given for the states at the Fermi level or the Sommerfeld coefficient, since the states vary too steeply with energy there for an average to describe them."]}, "run_times": {"relaxation_and_ground_state": ["The learned potential PET-OMat, first guess at the structure, which DFT may not use (14 atoms): 6 s on 4 vCPUs (AMD EPYC).", "r²SCAN single point, 3 runs (14 atoms): from 6 s (324 k-points, light settings) to 11 s (539 k-points) on 4 vCPUs (AMD EPYC), summing to 26 s.", "r²SCAN single point, 26 runs (spin-polarised): from 10 s to 2.2 min (both of those: 14 atoms, 324 k-points, light settings) on 16 vCPUs, summing to 18 min.", "r²SCAN relaxation, 7 runs (spin-polarised): from 9 s (14 atoms, 243 k-points, 5 steps) to 73 s (14 atoms, 243 k-points, 7 steps) on 16 vCPUs, summing to 4.3 min.", "r²SCAN single point (14 atoms, 324 k-points, spin-polarised, light settings): 46 s on 16 vCPUs (AMD EPYC).", "r²SCAN single point (14 atoms, 80 k-points, spin-polarised): 3.3 min on 4 vCPUs (Intel Xeon).", "r²SCAN single point with band energies (14 atoms, 528 k-points, bands at 324 k-points, spin-polarised): 3.2 min on 16 vCPUs (Intel Xeon).", "Together these used 7.1 vCPU-hours."]}}